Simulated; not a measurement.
{"formula": "RaSr2OsO6(O2)", "space_group": "P2/m", "property": "refractive index and optical absorption", "method": {"name": "r²SCAN by independent particles, moved to HSE06's gap, without excitons, local fields, phonons or spin–orbit coupling", "program": "dft"}, "notes": ["Local fields, which are strong in an O–O pair, would lower the index most along its bond, and can halve the birefringence.", "The onsets share the error of HSE06's gap. In our tests on 13 compounds of Ru, Rh or Os without moments, to which it gave under 2.3 eV, HSE06's gap was always wider than the measured one, by 0.35 eV on average.", "Coordinates of k are in the reciprocal axes of the conventional cell.", "The remaining notes are on the crystal's structure and ground state.", "Nearly all the compounds of Ra from which the hull is built are copies of like elements' compounds, so a missing competing phase is likelier than usual."], "caution": "Some of these results are doubtful; see the notes after them.", "values": {"refractive_index_at_long_wavelengths": 2.56, "electronic_permittivity": 6.53, "refractive_index_at_589_nm": 2.7, "refractive_index_at_589_nm_by_polarisation": {"along b": 2.42, "perpendicular to the ab plane": 2.61, "along a": 3.04}, "birefringence_at_long_wavelengths": 0.135, "birefringence_at_589_nm": 0.619, "abbe_number": null, "onset_of_direct_absorption_at_1_per_μm_eV": 1.31, "onset_above_band_gap_eV": 0.13, "onset_of_direct_absorption_at_10_per_μm_eV": 1.62, "direct_absorption_at_589_nm_per_μm": 7.8, "efficiency_of_an_ideal_solar_cell_0.5_μm_thick_by_direct_absorption_percent": 28.6}, "structure": {"cell": {"a": 4.46, "b": 5.478, "c": 7.281, "beta": 107.49}, "sites": [["Ra", "1a", 0, 0, 0], ["Sr", "2n", 0.3271, 0.5, 0.7067], ["Os", "1g", 0.5, 0, 0.5], ["O", "2m", 0.3874, 0, 0.7283], ["O", "2n", 0.1677, 0.5, 0.0065], ["O", "4o", 0.2111, 0.2413, 0.394]], "relaxed_in": "r²SCAN", "starting_structure": "a guess, made by putting other elements into another crystal's structure, with its cell estimated from like compounds, by learned potentials and a fit to DFT's volumes"}, "ground_state": {"method": "r²SCAN", "program": "dft", "energy_above_hull_meV_per_atom": 3, "magnetic_order": "none"}, "notes_on_the_results": {"notes": ["The shift to HSE06's gap, of 0.79 eV, is probably set by d or f levels. It would then be false for the other transitions, and this spectrum far from the real one.", "Every transition is moved up by 0.79 eV, which makes the least direct gap 1.29 eV, as in HSE06. The band gap in HSE06 is 1.18 eV, and without phonons nothing is absorbed between the two.", "The transition across r²SCAN's least direct gap, at the zone-boundary point k = (0.5, 0.5, −0.5), is weak: its Kane energy 2|p|²/m is 0.10 eV, as a mean over polarisations. The first transition at that point whose mean Kane energy is 1 eV or more lies 1.75 eV higher.", "Some polarisation reaches 1 per μm at 1.29 eV, and at 1.48 eV all of them do, a spread of 0.20 eV. The first polarisation lies at 38° from c and the last along b, 90° apart.", "Up to 8 eV, the mean ε₂, smoothed by 0.1 eV, has peaks of 3.4 at 1.7 eV, 7.4 at 3.2 eV and 2.7 at 5.2 eV.", "Light of 589 nm lies above the direct gap, so the index there is the real part of a complex one, which we haven't tested and which can change fast with the wavelength. The mean index rises by 0.4623 from 656 to 486 nm, for an Abbe number of 3.7, which doesn't count, since the crystal absorbs at or near those wavelengths.", "Sunlight (AM1.5G) offers 41.2 mA/cm² above the band gap of 1.18 eV, of which a film 500 nm thick on a mirror, with no reflection at its front, absorbs 35.4 by direct transitions. With only the radiative loss of a perfect absorber with that gap, a film's efficiency would be 28.6%. That is as uncertain as the absorption near the edge.", "The shift exceeds the gap that it corrects, so the strength of the absorption near the edge is uncertain. If p, d or f levels of Os form a band edge, spin–orbit coupling mixes them, which can brighten a weak or forbidden transition, though not one that parity forbids, and can shrink the spread between polarisations.", "Spin–orbit coupling, which is left out, narrows the least direct gap by 0.08 eV, and may move the onsets by as much.", "The remaining notes are on the crystal's structure and ground state.", "In r²SCAN, a gap as narrow as this crystal's is often half the real one, or less."], "on_the_method": {"known_error": "In our test on pyrite, in which so large a shift was set by d levels, this method put the edge of absorption over 1 eV too high."}}, "run_times": {"this_property": ["HSE06 single point with band energies (12 atoms, 96 k-points, bands at 4 k-points): 40 s on 16 vCPUs (Intel Xeon).", "r²SCAN single point with independent-particle optics, 2 runs (12 atoms, 200 k-points): 58 s (1 k-point for the optics, 35 empty bands) and 27 min (57 empty bands, k·p interpolation between the k-points) on 4 vCPUs (Intel Xeon).", "Together these used 2.0 vCPU-hours."]}}